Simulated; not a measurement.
{"formula": "BaMgBiF", "space_group": "P4/nmm", "property": "refractive index and optical absorption", "method": {"name": "r²SCAN+rVV10 by independent particles, moved to HSE06's gap, without excitons, local fields, phonons or spin–orbit coupling", "program": "dft", "known_error": "In our test on PbTe, whose gap spin–orbit coupling nearly closes, this method falsely made it a solar cell of 28% efficiency."}, "notes": ["If p, d or f levels of Bi form a band edge, spin–orbit coupling mixes them, which can brighten a weak or forbidden transition, though not one that parity forbids, and can shrink the spread between polarisations.", "The onsets share the error of HSE06's gap. In our tests on 56 compounds of Tl, Pb or Bi, HSE06 without spin–orbit coupling missed the measured gap by 0.5 eV on average, and was usually too wide.", "The remaining notes are on the crystal's structure and ground state.", "Without spin–orbit coupling, the gap in r²SCAN+rVV10 of a compound of Pb, Bi or Po can be far wider than the real one, as it is in PbTe and Bi₂Te₃.", "With spin–orbit coupling a gap in r²SCAN+rVV10 is usually too narrow, so it needn't be nearer the real one than the gap without."], "caution": "Some of these results are doubtful; see the notes after them.", "values": {"refractive_index_at_long_wavelengths": 2.8, "electronic_permittivity": 7.82, "refractive_index_at_589_nm": 3.29, "refractive_index_at_589_nm_by_polarisation": {"across c": 3.38, "along c": 3.08}, "birefringence_at_long_wavelengths": 0.129, "birefringence_at_589_nm": 0.299, "abbe_number": null, "onset_of_direct_absorption_at_1_per_μm_eV": 2.25, "onset_above_band_gap_eV": 0.76, "onset_of_direct_absorption_at_10_per_μm_eV": 2.81, "direct_absorption_at_589_nm_per_μm": 0.057, "efficiency_of_an_ideal_solar_cell_0.5_μm_thick_by_direct_absorption_percent": 11.0}, "structure": {"origin_choice": 2, "cell": {"a": 4.656, "c": 9.748}, "sites": [["Ba", "2c", 0.25, 0.25, 0.3655], ["Mg", "2a", 0.75, 0.25, 0], ["Bi", "2c", 0.25, 0.25, 0.8156], ["F", "2b", 0.75, 0.25, 0.5]], "relaxed_in": "r²SCAN+rVV10", "starting_structure": "a calculated one, made by putting other elements into a structure from the Materials Project or the Crystallography Open Database and relaxing it with the learned potential PET-OMat"}, "ground_state": {"method": "r²SCAN+rVV10", "program": "dft", "energy_above_hull_meV_per_atom": 0, "magnetic_order": "none"}, "notes_on_the_results": {"notes": ["Spin–orbit coupling takes much of HSE06's gap, so this spectrum, which lacks it, may be far from the real one.", "Every transition is moved up by 0.15 eV, which makes the least direct gap 1.50 eV, as in HSE06. That is also its band gap.", "The transition across r²SCAN+rVV10's least direct gap, at Γ, is forbidden or nearly so: its Kane energy 2|p|²/m is under 0.01 eV. The first transition at that point whose mean Kane energy is 1 eV or more lies 0.72 eV higher.", "Direct absorption that is under 1 per μm, but can still matter in a thick piece, begins at the least direct gap of 1.50 eV.", "Some polarisation reaches 1 per μm at 2.24 eV, and at 2.45 eV all of them do, a spread of 0.21 eV. By axis, it is first reached at 2.24 eV across c and 2.45 eV along c.", "Up to 8 eV, the mean ε₂, smoothed, has peaks of 17 at 3.8 eV and 16 at 4.4 eV.", "Light of 589 nm lies above the direct gap, so the index there is the real part of a complex one, which we haven't tested and which can change fast with the wavelength. The mean index rises by 0.5436 from 656 to 486 nm, for an Abbe number of 4.2, which doesn't count, since the crystal absorbs at or near those wavelengths.", "Sunlight (AM1.5G) offers 29.0 mA/cm² above the band gap of 1.50 eV, of which a film 500 nm thick on a mirror, with no reflection at its front, absorbs 10.2. With only the radiative loss of a perfect absorber with that gap, a film's efficiency would be 11.0%.", "Spin–orbit coupling, which is left out, narrows the least direct gap by 0.61 eV, and may move the onsets by as much. The absorption at 589 nm could then be much stronger. A solar cell's efficiency could be far from this one."]}, "run_times": {"this_property": ["HSE06 single point (8 atoms, 64 k-points): 16 s on 16 vCPUs (AMD EPYC).", "r²SCAN+rVV10 single point with independent-particle optics, 2 runs (8 atoms, 72 k-points): 24 s (1 k-point for the optics, 23 empty bands) and 1.9 min (49 empty bands) on 4 vCPUs (AMD EPYC).", "Together these used 14 vCPU-minutes."]}}